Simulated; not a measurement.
{"series": "Loss of NH2 from Ge(NH2)ₙCl₄₋ₙ as a radical, in the gas", "what_changes": "the number of NH2 ligands, n", "about": "These values are gathered from the members' own records, and the series may have further members that aren't given here. A pair of members is compared in the methods that have both. The methods disagree on it if two put it in opposite orders, each by more than any stated margin, and it's otherwise too close to tell if one is within that margin. Signs are counted likewise. A percentage is null where the mean size is within the margin. Agreement between methods doesn't show that they're right.", "quantities": [{"quantity": "the reaction's enthalpy at 298 K, in kJ/mol", "methods_and_checks": ["Single points, in Gaussian bases, on PBE0-D3(BJ) structures, with shared vibrational and spin–orbit terms. CCSD(T) is in a triple-zeta basis, with MP2's correction to quadruple zeta. A member may never have been made. The check that follows covers only the members that are marked as within it. On 36 measured main-group bond enthalpies (nearly all to H, halogens or alkyls, and none of them to Ga or In), ωB97M-V is off by a mean of 10 kJ/mol (3.1%), and passes the marks that were set beforehand."], "members": [{"member": "GeCl3(NH2)", "ωB97M-V": 347.5, "PBE0-D3(BJ)": 336.6, "r²SCAN-D4": 324.1, "ωB97M(2)": 360.3, "CCSD(T)": 357.2}, {"member": "GeCl2(NH2)2", "ωB97M-V": 354.5, "PBE0-D3(BJ)": 343.0, "r²SCAN-D4": 328.7, "ωB97M(2)": 366.4, "CCSD(T)": 363.5}, {"member": "GeCl(NH2)3", "ωB97M-V": 361.8, "PBE0-D3(BJ)": 350.4, "r²SCAN-D4": 336.2, "ωB97M(2)": 371.3, "CCSD(T)": 368.6}, {"member": "Ge(NH2)4", "ωB97M-V": 367.3, "PBE0-D3(BJ)": 353.7, "r²SCAN-D4": 338.4, "ωB97M(2)": 377.4, "CCSD(T)": 375.2}], "agreement": {"margin": 4.0, "all methods": {"on_each_member's_sign": {"agree": 4, "disagree": 0}, "on_each_pair's_order": {"agree": 5, "disagree": 0, "too_close_to_tell": 1}}, "PBE0-D3(BJ) against ωB97M-V": {"on_each_member's_sign": {"agree": 4, "disagree": 0}, "on_each_pair's_order": {"agree": 5, "disagree": 0, "too_close_to_tell": 1}, "mean_difference": -11.9, "mean_absolute_difference_as_percent_of_the_mean_size": 3.3, "mean_absolute_difference_in_changes_between_members_as_percent_of_their_mean_size": 12.3}, "r²SCAN-D4 against ωB97M-V": {"on_each_member's_sign": {"agree": 4, "disagree": 0}, "on_each_pair's_order": {"agree": 5, "disagree": 0, "too_close_to_tell": 1}, "mean_difference": -25.9, "mean_absolute_difference_as_percent_of_the_mean_size": 7.2, "mean_absolute_difference_in_changes_between_members_as_percent_of_their_mean_size": 25.0}, "ωB97M(2) against ωB97M-V": {"on_each_member's_sign": {"agree": 4, "disagree": 0}, "on_each_pair's_order": {"agree": 6, "disagree": 0}, "mean_difference": 11.1, "mean_absolute_difference_as_percent_of_the_mean_size": 3.1, "mean_absolute_difference_in_changes_between_members_as_percent_of_their_mean_size": 17.5}, "CCSD(T) against ωB97M-V": {"on_each_member's_sign": {"agree": 4, "disagree": 0}, "on_each_pair's_order": {"agree": 6, "disagree": 0}, "mean_difference": 8.35, "mean_absolute_difference_as_percent_of_the_mean_size": 2.3, "mean_absolute_difference_in_changes_between_members_as_percent_of_their_mean_size": 14.7}}}, {"quantity": "the length of the bond that breaks, in Å", "methods_and_checks": ["Relaxed in PBE0-D3(BJ), in the DFT code. On 33 measured gas-phase bond lengths, PBE0-D3(BJ) is off by a mean of 0.009 Å (0.5%), and passes the marks that were set beforehand."], "members": [{"member": "GeCl3(NH2)", "PBE0-D3(BJ)": 1.799}, {"member": "GeCl2(NH2)2", "PBE0-D3(BJ)": 1.8}, {"member": "GeCl(NH2)3", "PBE0-D3(BJ)": 1.811}, {"member": "Ge(NH2)4", "PBE0-D3(BJ)": 1.826}]}]}